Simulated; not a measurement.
{"formula": "YPd12Sn3", "space_group": "P4/mmm", "property": "optical response and colour of a metal", "method": {"name": "r²SCAN", "program": "dft", "known_error": "In our tests on 21 metals, its reflectance near 633 nm missed the measured one by 4 percentage points in the median, but by 19 to 28 in copper, TiN and AuAl₂, and in an earlier test by 38 in VN."}, "notes": ["The spectrum is that of independent particles, without local fields or spin–orbit coupling. The free electrons' damping isn't calculated, but taken as 0.1 eV. The transitions between bands are smeared by 0.1 eV, and their lifetimes, which would smooth peaks and dips, are left out.", "A reflectance is a flat surface's at normal incidence, and the colour is that of its mirror reflection in daylight. They and ε are means over polarisations. The film is free-standing and has that mean ε, and the sunlight is AM1.5G. The sphere is far smaller than the wavelength, and a value for a range is a mean over photon energy.", "The lowest plasmon is taken as the first energy at which ε₁ rises through zero with an ε₂ under 2, or under 5 if that zero is sharp."], "values": {"unscreened_plasma_energy_of_free_electrons_eV": 2.41, "least_unscreened_plasma_energy_over_polarisations_eV": 1.91, "polarisation_of_plasmon_and_onset": "across c", "lowest_plasmon_eV": null, "interband_onset_eV": null, "reflectance_percent": {"450 nm": 57, "550 nm": 66, "633 nm": 63, "650 nm": 63}, "permittivity_at_633_nm": {"ε1": -4.9, "ε2": 31}, "interband_ε2": {"0.5 eV": 45, "0.75 eV": 40, "1 eV": 55, "1.25 eV": 41, "1.5 eV": 39, "2 eV": 30, "3 eV": 13, "5 eV": 7.0}, "plasmonic_quality_−ε1/ε2_at_633_nm": 0.16, "colour_CIELAB": {"L*": 84, "a*": -3, "b*": 6, "C*": 7}, "sunlight_absorbed_by_an_opaque_piece_percent": 38, "daylight_through_a_10_nm_film_percent": 17, "width_of_hyperbolic_range_eV": 0.0, "absorption_of_a_small_sphere_in_water_um2_per_um3": {"400 to 700 nm": 14, "700 to 1350 nm": 3.3}, "mean_interband_ε2_from_800_to_2500_nm": 44}, "structure": {"cell": {"a": 4.036, "c": 16.019}, "sites": [["Y", "1a", 0, 0, 0], ["Pd", "1c", 0.5, 0.5, 0], ["Pd", "1d", 0.5, 0.5, 0.5], ["Pd", "2h", 0.5, 0.5, 0.2537], ["Pd", "4i", 0, 0.5, 0.131], ["Pd", "4i", 0, 0.5, 0.3764], ["Sn", "1b", 0, 0, 0.5], ["Sn", "2g", 0, 0, 0.2531]], "relaxed_in": "r²SCAN", "starting_structure": "a calculated one from the Alexandria database"}, "ground_state": {"method": "r²SCAN", "program": "dft", "energy_above_hull_meV_per_atom": 2, "magnetic_order": "none"}, "notes_on_the_results": {"notes": ["The free electrons' plasma energy is 2.41 eV (2.6 across c and 1.9 along c). The plasmon is given for light polarised across c, where the crystal conducts best. That polarisation's ε₁ first rises through zero at 0.31 eV, but with an ε₂ of 70 that is too damped to count as a plasmon. That polarisation has no plasmon up to 24 eV.", "Up to 8 eV, the mean ε₂ of the transitions between bands has a local peak of 57 at 1.0 eV. For light polarised across c, the ε₂ of the transitions between bands is already over 1 at 0.3 eV, the lowest energy that is looked at, so no onset is given.", "The absorption of a small sphere of it in water has no strong, clear peak between 0.5 and 5 eV, but rises to 67 μm² per μm³ by 5 eV. The sphere's plasmon needs ε₁ near −3.5 and a small ε₂.", "From 1.04 eV to 1.18 eV, ε₁ is negative for one polarisation and positive for another, and that is the widest of several such stretches. But to count as hyperbolic it has to be larger in size than ε₂ in both, and no such range is 0.05 eV wide. Within that stretch it comes nearest at 1.12 eV, where ε is 16 + 40i across c and −3.8 + 50i along c."]}, "run_times": {"this_property": ["r²SCAN single point with independent-particle optics (16 atoms, 256 k-points, 128-point k-mesh for the optics, 279 bands, k·p interpolation between the k-points): 4.1 min on 4 vCPUs (AMD EPYC)."]}}